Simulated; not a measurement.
{"formula": "RuRh4", "space_group": "I4/m", "property": "Bader charges", "method": {"name": "r²SCAN, with Bader's analysis of the density", "program": "our DFT code", "known_error": "In our tests on over 100 crystals, our DFT code's and VASP's mean charges of an element differed by 0.01 e in the median, and by about 0.3 e at most, in perchlorates, where our DFT code's match a calculation with all the electrons."}, "notes": ["A Bader charge is not an oxidation state: in a salt it's usually smaller, and in an alloy it also counts how the atoms share the space.", "Our own script averages the atoms' charges, and gives any maximum of the density on a bond between two like atoms of a non-metal or metalloid to those atoms.", "Electrons between the atoms, as in an electride, count as an atom's unless the density has a maximum there."], "values": {"mean_charges_e": {"Ru": 0.21, "Rh": -0.05}, "mean_basin_volumes_Å3": {"Ru": 13.5, "Rh": 13.7}}, "structure": {"cell": {"a": 6.003, "c": 3.792}, "sites": [["Ru", "2a", 0, 0, 0], ["Rh", "8h", 0.2018, 0.3977, 0]], "relaxed_in": "r²SCAN", "starting_structure": "a calculated one from the Alexandria database"}, "ground_state": {"method": "r²SCAN", "program": "our DFT code", "energy_above_hull_meV_per_atom": 19, "magnetic_order": "none"}, "run_times": {"this_property": ["Our DFT code, r²SCAN single point with Bader charges (5 atoms, 1,296 k-points): 20 s on 4 vCPUs (Intel Xeon)."]}}